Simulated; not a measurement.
{"formula": "MgHgO2", "space_group": "R-3m", "property": "point defect", "of": {"defect": "F on O's site"}, "method": {"name": "r²SCAN supercell at one k-point, searched from several starting structures in PBEsol, corrected for its size, and set against HSE06's band edges", "program": "VASP 6.6.1, with our DFT code for the band edges and the permittivity, and pydefect 0.10.1 for the correction", "known_error": "Twenty donors' levels were 0.15 eV from measured ones on average, but the seven deeper than 0.1 eV were 0.4 off and the worst 1.4; formation energies were 0.5 eV off for Schottky and Frenkel pairs, nearly all in halides, and a like calculation of neutral oxygen vacancies was 0.8 eV off."}, "notes": ["Charges from +1 to −1 were calculated, in a supercell of 64 atoms whose images lie 9.5 Å apart. There, at one mean-value k-point, away from Γ, VASP relaxed eleven defect structures with PBEsol, and then, with r²SCAN, the best at each charge that the defect held. A relaxation stops, often at its first step in the second functional, once it is predicted to gain under 4 meV more in the first or 8 meV in the second, and that gain is counted. One that runs out of steps may have up to 50 meV left. The size correction (after Kumagai and Oba) uses a static permittivity of 7.3 to 9.9 by axis.", "The remaining notes are on the crystal's structure and ground state.", "The gap in r²SCAN is typically 20 to 30% too narrow, by our tests.", "With spin–orbit coupling a gap in r²SCAN is usually too narrow, so it needn't be nearer the real one than the gap without."], "caution": "Some of these results are doubtful; see the notes after them.", "structure": {"cell": {"a": 3.199, "c": 18.042}, "sites": [["Mg", "3a", 0, 0, 0], ["Hg", "3b", 0, 0, 0.5], ["O", "6c", 0, 0, 0.3905]], "relaxed_in": "r²SCAN", "starting_structure": "a calculated one, made by putting other elements into a structure from the Materials Project or the Crystallography Open Database and relaxing it with the learned potential PET-OMat"}, "values": {"host_band_gap_eV": 3.21, "stable_charges": [1, 0, -1], "transition_levels": [{"charges": "+1/0", "above_valence_band_eV": 2.02, "below_conduction_band_eV": 1.19}, {"charges": "0/-1", "above_valence_band_eV": 2.82, "below_conduction_band_eV": 0.39}], "formation_energy_with_fermi_level_at_valence_band_top_eV": {"+1": -0.57, "0": 1.45, "-1": 4.27}, "formation_energy_with_fermi_level_in_mid_gap_eV": 1.03, "growth_for_these_energies": {"chemical_potentials_from_elements_at_0_K_eV": {"F": -3.19, "O": -0.81}, "in_equilibrium_with": ["elemental Hg", "solid MgO from the Materials Project", "solid MgF₂ from the Materials Project"]}, "unpaired_electrons": {"+1": 0, "0": 1, "-1": 0}, "capture_of_a_carrier": {"charge_before": 0, "captures": "hole", "zero_phonon_line_eV": 2.02, "relaxation_energy_eV": 0.68, "mean_phonon_energy_meV": 46, "huang_rhys_factor": 14.8, "classical_barrier_to_nonradiative_capture_eV": 0.67, "emission_peak_if_radiative_eV": 1.35, "emission_width_at_300_K_eV": 0.49}}, "ground_state": {"method": "r²SCAN", "program": "our DFT code", "energy_above_hull_meV_per_atom": 0, "magnetic_order": "none"}, "notes_on_the_results": {"notes": ["Aligned by the mean electrostatic potential, HSE06's valence-band top lies 0.79 eV below r²SCAN's, and its conduction-band bottom 0.02 eV above r²SCAN's, whose gap is 2.40 eV with the supercell's settings. These values leave out spin–orbit coupling, which narrows the ground state's gap by 0.13 eV. Unless it is said below, a deep level stays put while those edges move, so its depth changes by that edge's shift.", "At a charge of +1, it has 1 Hg at 2.08 Å and 3 Mg at 2.23 Å, where O had 1 Hg at 1.98 Å and 3 Mg at 2.12 Å. At a charge of 0, with one unpaired electron and 69% of the atoms' spin on one O and one Hg, it has 3 Mg at 2.08 Å and 1 Hg at 2.36 Å, where O had 1 Hg at 1.98 Å and 3 Mg at 2.12 Å. At a charge of −1, it has 3 Mg at 1.99 to 2.05 Å, where O had 1 Hg at 1.98 Å and 3 Mg at 2.12 Å (of which 1 Hg is now 2.56 Å away), and lies 0.4 Å off the site.", "By these energies the crystal can't form from O₂ at 1000 K and 1 bar (−1.10 eV for O), so the growth that needs the least of that gas is taken, whether or not it is the best.", "At a charge of 0 the defect can capture a hole from the valence-band top, which frees 2.02 eV. The atoms then move, by 2.4 amu^½ Å in mass-weighted distance, and give 0.68 eV to phonons, so the emission peaks at 1.35 eV. Of that relaxation, 0.13 eV is the correction for the cell's size, mostly for the ions' polarisation beyond it. The motion and its forces are only those within the cell. By the forces that set off that motion, the phonons' mean energy is 46 meV, and so the Huang–Rhys factor is 15. That makes the band 0.41 eV wide at half its height in the cold, and 0.49 eV at 300 K. The two states' parabolas cross 0.67 eV up, which is the classical barrier to capture without light. Any error in HSE06's gap passes into these energies. Stiff modes rule the phonons' mean energy, so the Huang–Rhys factor is a lower bound. In our tests in GaN, this method's emission peaks were 0.15 to 0.9 eV too low.", "With the Fermi level less than 0.57 eV above the valence-band top its energy is below zero, so it would form until it had pushed the Fermi level back.", "Only the nearest neighbours are listed, so longer bonds may be left out. HSE06 often makes so wide a gap too narrow, by a few tenths of an eV or, in the widest, by over 2 eV, so levels may lie further from one edge or both than is given, and one just inside the true gap may be missed. The edges' error also passes into the formation energies of charged states, and of those with a shallow or localised carrier."]}, "run_times": {"this_property": ["Our DFT code, r²SCAN single point (4 atoms, 196 k-points): 3 s on 4 vCPUs (AMD EPYC 9R45).", "Our DFT code, HSE06 single point with band energies (4 atoms, 196 k-points, bands at 3 k-points): 15 s on 16 vCPUs (Intel Xeon).", "Our DFT code, r²SCAN single point with band energies (4 atoms, 432 k-points, bands at 4 k-points): 4 s on 4 vCPUs (Intel Xeon 6975P-C).", "Our DFT code, r²SCAN DFPT Γ-point phonons, permittivity and Born charges with their ground state (4 atoms, 338 k-points, further k-points of its own for the field's response): 25 s on 4 vCPUs (Intel Xeon 6975P-C).", "pydefect, finite-size charge corrections, 12 runs: 2 to 3 s each on 4 vCPUs (AMD EPYC), summing to 34 s.", "Its runs, timed or not, include those on the perfect crystal, and any on an element, but not those behind its hull of competing phases."]}}